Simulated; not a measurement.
{"formula": "La4Al2O9", "space_group": "P2_1/c", "property": "point defect", "of": {"defect": "Al on La's site", "site": ["La", "4e", 0.4721, 0.5811, 0.188]}, "method": {"name": "HSE06 supercell at one k-point, with the atoms held where r²SCAN left them after a search in PBEsol, and corrected for its size", "program": "VASP 6.6.1, with our DFT code for the band gap and the permittivities, and pydefect 0.10.1 for the correction"}, "notes": ["VASP then ran HSE06 on six of the defect's structures and on the perfect cell, with the atoms held. Those are the states that were stable in r²SCAN or might become so, and the hybrid hasn't tested any other charge. The valence-band top is the perfect cell's highest level, moved by r²SCAN's step from its k-point to the true top, and the gap of 5.7 eV is HSE06's by our DFT code.", "An electron that might trap itself beside it wasn't sought. This Al has its usual valence at a charge of 0, so at −2 the last electrons may be trapped on the host's atoms beside it. This Al has no valence electron left to give once the defect's charge is 0, so at +2 the further holes are on the host's atoms. Only the nearest neighbours are listed, so longer bonds may be left out.", "The remaining notes are on the crystal's structure and ground state.", "The gap in r²SCAN is typically 20 to 30% too narrow, by our tests."], "caution": "Some of these results are doubtful; see the notes after them.", "values": {"host_band_gap_eV": 5.71, "stable_charges": null, "transition_levels": [{"charges": "+3/+2", "above_valence_band_eV": null, "below_conduction_band_eV": null}, {"charges": "+2/+1", "above_valence_band_eV": null, "below_conduction_band_eV": null}, {"charges": "+1/0", "above_valence_band_eV": null, "below_conduction_band_eV": null}, {"charges": "0/-1", "above_valence_band_eV": 5.34, "below_conduction_band_eV": 0.37}, {"charges": "-1/-2", "above_valence_band_eV": 5.54, "below_conduction_band_eV": 0.18}]}, "structure": {"cell": {"a": 7.946, "b": 11.087, "c": 11.449, "beta": 109.82}, "sites": [["La", "4e", 0.0246, 0.0943, 0.2922], ["La", "4e", 0.1667, 0.6256, 0.5737], ["La", "4e", 0.3369, 0.1262, 0.9173], ["La", "4e", 0.4721, 0.5811, 0.188], ["Al", "4e", 0.1503, 0.1937, 0.6229], ["Al", "4e", 0.2721, 0.6957, 0.8689], ["O", "4e", 0.0633, 0.7392, 0.8778], ["O", "4e", 0.0703, 0.0079, 0.8981], ["O", "4e", 0.1374, 0.2284, 0.4708], ["O", "4e", 0.2029, 0.0445, 0.6748], ["O", "4e", 0.2694, 0.7172, 0.2388], ["O", "4e", 0.281, 0.2156, 0.2471], ["O", "4e", 0.279, 0.5443, 0.8268], ["O", "4e", 0.4146, 0.7336, 0.0172], ["O", "4e", 0.4252, 0, 0.1064]], "relaxed_in": "r²SCAN", "starting_structure": "a calculated one from the Materials Project"}, "ground_state": {"method": "r²SCAN", "program": "our DFT code", "energy_above_hull_meV_per_atom": 12, "magnetic_order": "none"}, "notes_on_the_results": {"notes": ["Charges from +4 to −2 were calculated, in a supercell of 120 atoms whose images lie 11.5 Å apart. There, at one mean-value k-point, away from Γ, VASP relaxed 25 defect structures with PBEsol, and then, with r²SCAN, the best at each charge that the defect held. A relaxation stops, often at its first step in the second functional, once it is predicted to gain under 4 meV more in the first or 8 meV in the second, and that gain is counted. One that runs out of steps may have up to 50 meV left. The size correction (after Kumagai and Oba) uses a static permittivity of 13.2 to 17.8 by axis. Of three sites it is on the one that is lowest at a charge of 0, by 0.16 and 0.31 eV in PBEsol. Its other charges were started only there, and on another site its levels may differ. Of the four sites that La has, only three were calculated.", "The study in r²SCAN has these doubts. At a charge of +1, but for the move of the valence-band top to HSE06's, holes are bound hardly more deeply than in the perfect crystal, if at all, and may lie on the host. So that charge isn't counted. Whether a charge more positive than 0 is stable isn't known, since that turns on an energy that this method can't give. The hybrid ran only on its structures, so a level beside a charge of +1 isn't settled here either.", "As the Fermi level rises through the gap, the defect's charge seems to go from +3 to +2, then +1, then 0, then −1, then −2. (+3/+2) isn't settled, and came out 0.14 eV above the valence-band top and 5.57 eV below the conduction-band bottom. (+2/+1) isn't settled, and came out 0.73 eV above the valence-band top and 4.99 eV below the conduction-band bottom. (+1/0) isn't settled, and came out 0.94 eV above the valence-band top and 4.77 eV below the conduction-band bottom. (0/−1) lies 5.34 eV above the valence-band top and 0.37 eV below the conduction-band bottom. (−1/−2) lies 5.54 eV above the valence-band top and 0.18 eV below the conduction-band bottom.", "Counting from the valence-band top, the study from r²SCAN's energies, in the same gap, has (+3/+1) at 0.40 eV; (+1/0) at 1.01 eV; (0/−1) at 5.36 eV; (−1/−2) at 5.56 eV. Not all of that study's levels are settled.", "At a charge of 0, it has 4 O at 1.78 to 1.92 Å, where La had 6 O at 2.37 to 2.51 Å (of which 2 O are now 3.11 to 3.20 Å away), and lies 0.8 Å off the site. At a charge of −1, with one unpaired electron and 53% of the atoms' spin on one Al, it has 3 O at 1.80 to 1.86 Å, where La had 6 O at 2.37 to 2.51 Å (of which 3 O are now 3.24 to 3.38 Å away), and lies 0.8 Å off the site. At a charge of +1, with one unpaired electron and 93% of the atoms' spin on two O, it has 4 O at 1.77 to 1.85 Å, where La had 6 O at 2.37 to 2.51 Å (of which 2 O are now 2.93 to 3.32 Å away), and lies 0.7 Å off the site, and one O atom has moved 0.9 Å towards the defect's site. At a charge of −2, it has 3 O at 1.91 to 1.94 Å, where La had 6 O at 2.37 to 2.51 Å (of which 3 O are now 3.39 to 3.49 Å away), and lies 0.7 Å off the site. At a charge of +2, it has 4 O at 1.77 to 1.86 Å, where La had 6 O at 2.37 to 2.51 Å (of which 2 O are now 2.80 to 3.28 Å away), and lies 0.8 Å off the site, and one O atom has moved 1.9 Å towards the defect's site, and two O have formed a bond of 1.50 Å.", "At a charge of +2, HSE06 leaves a force of 0.9 eV/Å, net of any in the perfect cell, on an atom, so that state might gain up to some tenths of an eV by relaxing.", "Much of the conduction-band bottom lies on La, whose 4f levels r²SCAN misplaces, so the defect's levels are less sure than usual. That near the valence-band top, and at so high a charge, (+3/+2) may not lie in the gap at all, given the error of the correction for the cell's size. That near the conduction-band bottom, and at so high a charge, (−1/−2) may not lie in the gap at all, given the error of the correction for the cell's size.", "The charge −1 is stable by only 0.10 eV, which is within this method's error, so it may not be stable at all. HSE06 often makes so wide a gap too narrow, by a few tenths of an eV or, in the widest, by over 2 eV, so levels may lie further from one edge or both than is given, and one just inside the true gap may be missed."], "on_the_method": {"known_error": "This sort of defect wasn't checked systematically, but donors' levels deeper than 0.1 eV were 0.3 eV from measured ones on average, and anion vacancies' 0.5 eV."}}, "run_times": {"this_property": ["Our DFT code, r²SCAN single point (60 atoms, 12 k-points): 15 s on 16 vCPUs (AMD EPYC).", "Our DFT code, HSE06 single point with band energies (60 atoms, 6 k-points, bands at 1 k-point): 7.9 min on 32 vCPUs (AMD EPYC).", "Our DFT code, r²SCAN single point with band energies (60 atoms, 24 k-points, bands at 4 k-points): 22 s on 16 vCPUs (AMD EPYC).", "Our DFT code, r²SCAN DFPT Γ-point phonons, permittivity and Born charges with their ground state (60 atoms, 12 k-points, further k-points of its own for the field's response): 6.8 min on 16 vCPUs (AMD EPYC).", "pydefect, finite-size charge corrections, 29 runs: 2 to 4 s each on 4 vCPUs, summing to 72 s.", "Its runs, timed or not, include those on the perfect crystal, and the semilocal search for the defect's structures."]}}